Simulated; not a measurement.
{"material": "monolayer PdSe₂ on Pt(110)", "family": "contacts to monolayer semiconductors", "design": {"channel": "PdSe2", "contact": "Pt", "face": "(110)"}, "system": "monolayer PdSe₂ on Pt(110)", "channel": "PdSe₂", "contact": "Pt", "contact_structure": "fcc", "contact_face": "(110)", "method": "One unstrained sheet on a slab of the contact, relaxed in r²SCAN+rVV10 by our DFT code, with 0.1 eV of Gaussian smearing, from a structure that the learned potential PET-MAD had chosen and relaxed. The Fermi level and the electrostatic potential are from r²SCAN+rVV10 single points in our DFT code. The work of separation is from r²SCAN+rVV10 single points on the whole and its two parts, in our DFT code. The free sheet's HSE06 band edges, from our DFT code, with corrections for spin–orbit coupling and the k-mesh from r²SCAN+rVV10 in VASP 6.6.1 (our patched build), are placed by the electrostatic potential at the sheet's innermost atoms. The values are the cells' weighted mean. The sheet can shift the work function even of this contact's underside, so that is taken from a single point on each bare slab, with the contact's atoms left in place, in r²SCAN+rVV10 in our DFT code. The change in the vacuum level is counted from that bare underside too, so it includes any change that the sheet makes by moving the contact's top atoms.", "check_against_measurements": {"summary": "Against published spectra of 18 monolayers on clean conductors (such as those of Bruix et al.), hole barriers were 0.20 eV off (root mean square, and 0.64 at worst), and the change from one channel to another 0.13 eV off, while three monolayer transistors' electron barriers (Xing et al. and Liu et al.) were 0.16 to 0.63 eV under the calculated ones. The change from one contact to another is much less sure: in those spectra it was 0.23 eV off, no better than predicting no change (0.20), and in devices, mostly of thicker flakes that were calculated as one sheet, it was 0.34 eV off against 0.42, a gain that rests on one laboratory's series, with only 5 of 14 large calculated changes measured at half their size or more. One more measured contact gave no result, as its relaxation didn't settle. A later comparison, with one spectrum each of MoSSe, WSSe, PtTe₂, phosphorene, arsenene and PbI₂ (such as that of Sakano et al.), was worse: their hole barriers were 0.38 eV off (0.73 for phosphorene), and a change of channel 0.41 eV, against 0.73 for predicting none. Beyond those, only the dichalcogenides of Mo and W, PtSe₂, InSe and GaSe were compared. The other properties, the metallic compounds and most of the other contacts weren't.", "properties": {"electron barrier": {"bar": "missed, with an error of 0.23 eV in a change of contact in spectra, against 0.20 for predicting no change, though it met the bar in devices and, over all the spectra, for a change of channel", "least_change_taken_as_resolved": "0.45 eV"}, "hole barrier": {"bar": "missed, with an error of 0.23 eV in a change of contact in spectra, against 0.20 for predicting no change, though it met the bar in devices and, over all the spectra, for a change of channel", "least_change_taken_as_resolved": "0.45 eV"}}, "failed": {"a barrier's change between two contacts, against spectra": "an error in a change of 0.23 eV, against a bar of 0.40 and 0.20 for predicting no change, though it beat that against devices"}}, "limits": "This is an ideal, clean and static contact to an undoped sheet, unlike a metal that is evaporated straight onto one. The free sheet's edges are moved rigidly, which leaves out the contact's screening of the gap and the mixing of their states. Barriers read from transistors can be far lower. Only pure Fe, Co and Ni have spin, and no charge density wave is looked for, though a contact's free top layer can relax into one. A thin slab's work function and the change in its vacuum level swing with its thickness, and the sheet can settle differently on each slab. Here the two slabs' changes are 0.15 eV apart (2.8% of the work function).", "caution": "Some of these results are doubtful; see the notes after them.", "definitions": "The electron barrier is the sheet's conduction edge less the Fermi level, and the hole barrier the Fermi level less its valence edge. The spacing is between the two facing planes of atoms. The work of separation parts the two without letting either relax.", "free_sheet": {"structure": "pentagonal", "lattice_A": [5.642, 5.847], "ionisation_energy_eV": 5.971, "electron_affinity_eV": 3.726}, "values": {"electron_barrier_eV": 0.978, "hole_barrier_eV": 1.267, "work_function_of_slab_underside_eV": 5.372, "vacuum_level_change_on_adding_sheet_eV": -0.479, "rigid_work_of_separation_J_per_m2": 1.904, "spacing_between_outer_planes_A": 2.024}, "cells": [{"contact_thickness": "6 planes", "contact_strains": [0.0164, -0.0069], "area_A2": 65.97, "weight": 0.5, "values": {"electron_barrier_eV": 0.982, "hole_barrier_eV": 1.263, "work_function_of_slab_underside_eV": 5.456, "vacuum_level_change_on_adding_sheet_eV": -0.554, "rigid_work_of_separation_J_per_m2": 1.986, "spacing_between_outer_planes_A": 2.019}, "largest_force_eV_per_A": 0.032, "structure_from_learned_potential": {"cell_A": [[5.642, 0.0, 0.0], [0.0, 11.693, 0.0], [0.0, 0.0, 24.516]], "symbols": ["Se", "Se", "Pd", "Pd", "Se", "Se", "Se", "Se", "Pd", "Pd", "Se", "Se", "Pt", "Pt", "Pt", "Pt", "Pt", "Pt", "Pt", "Pt", "Pt", "Pt", "Pt", "Pt", "Pt", "Pt", "Pt", "Pt", "Pt", "Pt", "Pt", "Pt", "Pt", "Pt", "Pt", "Pt", "Pt", "Pt", "Pt", "Pt", "Pt", "Pt", "Pt", "Pt", "Pt", "Pt", "Pt", "Pt"], "positions_A": [[3.656, 4.707, 17.431], [5.211, 7.561, 17.456], [5.798, 5.397, 16.493], [8.677, 8.249, 16.53], [6.392, 8.924, 15.87], [8.075, 5.941, 15.606], [3.576, 10.43, 17.5], [5.17, 13.388, 17.516], [5.707, 11.203, 16.582], [8.72, 14.188, 16.596], [6.461, 14.835, 15.958], [7.965, 11.924, 16.054], [2.87, 7.721, 13.834], [2.851, 4.004, 13.986], [2.811, -0.014, 13.772], [0.03, 7.819, 13.853], [-0.027, 3.901, 13.866], [-0.03, 0.018, 13.809], [4.225, 9.726, 12.537], [4.288, 5.836, 12.518], [4.189, 2.0, 12.577], [1.413, 9.734, 12.505], [1.415, 5.829, 12.474], [1.408, 1.991, 12.525], [0.0, 0.0, 11.128], [0.0, 7.795, 11.128], [0.0, 3.898, 11.128], [2.821, 0.0, 11.128], [2.821, 7.795, 11.128], [2.821, 3.898, 11.128], [1.41, 1.949, 9.682], [1.41, 9.744, 9.682], [1.41, 5.847, 9.682], [4.231, 1.949, 9.682], [4.231, 9.744, 9.682], [4.231, 5.847, 9.682], [2.821, 3.898, 8.192], [2.821, 0.0, 8.192], [2.821, 7.795, 8.192], [0.0, 3.898, 8.192], [0.0, 0.0, 8.192], [0.0, 7.795, 8.192], [4.231, 5.847, 7.0], [4.231, 1.949, 7.0], [4.231, 9.744, 7.0], [1.41, 5.847, 7.0], [1.41, 1.949, 7.0], [1.41, 9.744, 7.0]]}, "structure_after_dft": {"cell_A": [[5.642, 0.0, 0.0], [0.0, 11.693, 0.0], [0.0, 0.0, 24.516]], "symbols": ["Se", "Se", "Pd", "Pd", "Se", "Se", "Se", "Se", "Pd", "Pd", "Se", "Se", "Pt", "Pt", "Pt", "Pt", "Pt", "Pt", "Pt", "Pt", "Pt", "Pt", "Pt", "Pt", "Pt", "Pt", "Pt", "Pt", "Pt", "Pt", "Pt", "Pt", "Pt", "Pt", "Pt", "Pt", "Pt", "Pt", "Pt", "Pt", "Pt", "Pt", "Pt", "Pt", "Pt", "Pt", "Pt", "Pt"], "positions_A": [[3.665, 4.695, 17.454], [5.191, 7.572, 17.475], [5.807, 5.424, 16.535], [8.644, 8.265, 16.524], [6.357, 8.91, 15.835], [8.078, 5.964, 15.601], [3.552, 10.454, 17.489], [5.134, 13.365, 17.449], [5.678, 11.203, 16.474], [8.71, 14.207, 16.51], [6.44, 14.885, 15.939], [7.955, 11.948, 15.983], [2.867, 7.696, 13.828], [2.831, 4.005, 13.953], [2.831, -0.009, 13.738], [0.026, 7.826, 13.826], [-0.042, 3.865, 13.833], [-0.007, 0.02, 13.748], [4.227, 9.718, 12.516], [4.262, 5.829, 12.498], [4.207, 1.994, 12.53], [1.419, 9.727, 12.491], [1.404, 5.825, 12.462], [1.423, 1.994, 12.499], [0.0, 0.0, 11.086], [0.0, 7.795, 11.086], [0.0, 3.898, 11.086], [2.821, 0.0, 11.086], [2.821, 7.795, 11.086], [2.821, 3.898, 11.086], [1.41, 1.949, 9.72], [1.41, 9.744, 9.72], [1.41, 5.847, 9.72], [4.231, 1.949, 9.72], [4.231, 9.744, 9.72], [4.231, 5.847, 9.72], [2.821, 3.898, 8.224], [2.821, 0.0, 8.224], [2.821, 7.795, 8.224], [0.0, 3.898, 8.224], [0.0, 0.0, 8.224], [0.0, 7.795, 8.224], [4.231, 5.847, 7.051], [4.231, 1.949, 7.051], [4.231, 9.744, 7.051], [1.41, 5.847, 7.051], [1.41, 1.949, 7.051], [1.41, 9.744, 7.051]]}}, {"contact_thickness": "7 planes", "contact_strains": [0.0164, -0.0069], "area_A2": 65.97, "weight": 0.5, "values": {"electron_barrier_eV": 0.975, "hole_barrier_eV": 1.27, "work_function_of_slab_underside_eV": 5.288, "vacuum_level_change_on_adding_sheet_eV": -0.404, "rigid_work_of_separation_J_per_m2": 1.823, "spacing_between_outer_planes_A": 2.03}, "largest_force_eV_per_A": 0.02, "structure_from_learned_potential": {"cell_A": [[5.642, 0.0, 0.0], [0.0, 11.693, 0.0], [0.0, 0.0, 25.911]], "symbols": ["Se", "Se", "Pd", "Pd", "Se", "Se", "Se", "Se", "Pd", "Pd", "Se", "Se", "Pt", "Pt", "Pt", "Pt", "Pt", "Pt", "Pt", "Pt", "Pt", "Pt", "Pt", "Pt", "Pt", "Pt", "Pt", "Pt", "Pt", "Pt", "Pt", "Pt", "Pt", "Pt", "Pt", "Pt", "Pt", "Pt", "Pt", "Pt", "Pt", "Pt", "Pt", "Pt", "Pt", "Pt", "Pt", "Pt", "Pt", "Pt", "Pt", "Pt", "Pt", "Pt"], "positions_A": [[3.666, 4.708, 18.82], [5.225, 7.567, 18.835], [5.808, 5.397, 17.88], [8.688, 8.253, 17.912], [6.405, 8.932, 17.248], [8.083, 5.945, 17.0], [3.589, 10.433, 18.88], [5.183, 13.389, 18.911], [5.722, 11.206, 17.973], [8.73, 14.186, 17.992], [6.471, 14.832, 17.35], [7.978, 11.925, 17.438], [2.86, 7.724, 15.204], [2.852, 3.998, 15.369], [2.812, -0.009, 15.143], [0.016, 7.791, 15.243], [-0.03, 3.914, 15.258], [-0.03, 0.025, 15.17], [4.225, 9.72, 13.965], [4.291, 5.835, 13.936], [4.185, 2.01, 14.001], [1.41, 9.728, 13.932], [1.412, 5.824, 13.893], [1.41, 2.001, 13.95], [0.0, 0.0, 12.491], [0.0, 7.795, 12.491], [0.0, 3.898, 12.491], [2.821, 0.0, 12.491], [2.821, 7.795, 12.491], [2.821, 3.898, 12.491], [1.41, 1.949, 11.089], [1.41, 9.744, 11.089], [1.41, 5.847, 11.089], [4.231, 1.949, 11.089], [4.231, 9.744, 11.089], [4.231, 5.847, 11.089], [2.821, 3.898, 9.695], [2.821, 0.0, 9.695], [2.821, 7.795, 9.695], [0.0, 3.898, 9.695], [0.0, 0.0, 9.695], [0.0, 7.795, 9.695], [4.231, 5.847, 8.178], [4.231, 1.949, 8.178], [4.231, 9.744, 8.178], [1.41, 5.847, 8.178], [1.41, 1.949, 8.178], [1.41, 9.744, 8.178], [0.0, 7.795, 7.0], [0.0, 3.898, 7.0], [0.0, 0.0, 7.0], [2.821, 7.795, 7.0], [2.821, 3.898, 7.0], [2.821, 0.0, 7.0]]}, "structure_after_dft": {"cell_A": [[5.642, 0.0, 0.0], [0.0, 11.693, 0.0], [0.0, 0.0, 25.911]], "symbols": ["Se", "Se", "Pd", "Pd", "Se", "Se", "Se", "Se", "Pd", "Pd", "Se", "Se", "Pt", "Pt", "Pt", "Pt", "Pt", "Pt", "Pt", "Pt", "Pt", "Pt", "Pt", "Pt", "Pt", "Pt", "Pt", "Pt", "Pt", "Pt", "Pt", "Pt", "Pt", "Pt", "Pt", "Pt", "Pt", "Pt", "Pt", "Pt", "Pt", "Pt", "Pt", "Pt", "Pt", "Pt", "Pt", "Pt", "Pt", "Pt", "Pt", "Pt", "Pt", "Pt"], "positions_A": [[3.668, 4.698, 18.835], [5.205, 7.563, 18.82], [5.809, 5.41, 17.884], [8.65, 8.266, 17.883], [6.369, 8.925, 17.205], [8.082, 5.95, 16.971], [3.56, 10.447, 18.866], [5.146, 13.377, 18.864], [5.702, 11.213, 17.89], [8.705, 14.203, 17.928], [6.437, 14.853, 17.319], [7.972, 11.945, 17.377], [2.857, 7.704, 15.187], [2.838, 3.992, 15.315], [2.821, -0.003, 15.11], [0.015, 7.806, 15.201], [-0.043, 3.886, 15.203], [-0.018, 0.012, 15.112], [4.223, 9.717, 13.931], [4.261, 5.834, 13.89], [4.204, 1.996, 13.944], [1.416, 9.725, 13.901], [1.401, 5.822, 13.862], [1.419, 1.995, 13.912], [0.0, 0.0, 12.468], [0.0, 7.795, 12.468], [0.0, 3.898, 12.468], [2.821, 0.0, 12.468], [2.821, 7.795, 12.468], [2.821, 3.898, 12.468], [1.41, 1.949, 11.079], [1.41, 9.744, 11.079], [1.41, 5.847, 11.079], [4.231, 1.949, 11.079], [4.231, 9.744, 11.079], [4.231, 5.847, 11.079], [2.821, 3.898, 9.729], [2.821, 0.0, 9.729], [2.821, 7.795, 9.729], [0.0, 3.898, 9.729], [0.0, 0.0, 9.729], [0.0, 7.795, 9.729], [4.231, 5.847, 8.22], [4.231, 1.949, 8.22], [4.231, 9.744, 8.22], [1.41, 5.847, 8.22], [1.41, 1.949, 8.22], [1.41, 9.744, 8.22], [0.0, 7.795, 7.06], [0.0, 3.898, 7.06], [0.0, 0.0, 7.06], [2.821, 7.795, 7.06], [2.821, 3.898, 7.06], [2.821, 0.0, 7.06]]}}], "notes_on_the_results": {"notes": ["the sheet is chemically bound, by over 1 J/m², so mixed states may lie in its gap, and the barriers only say where the free sheet's edges would lie"]}, "run_times": ["starting structure from the learned potential PET-MAD, 2 runs (48 to 54 atoms): 41 to 42 s each on 16 vCPUs (AMD EPYC).", "r²SCAN+rVV10 relaxation in our DFT code, 2 runs (48 to 54 atoms): 191 to 230 s each on 16 vCPUs (AMD EPYC).", "r²SCAN+rVV10 single point in our DFT code, 2 runs (48 to 54 atoms): 142 to 166 s each on 16 vCPUs (AMD EPYC).", "r²SCAN+rVV10 single points on the whole and its two parts in our DFT code, 2 runs (48 to 54 atoms): 170 to 199 s each on 16 vCPUs (AMD EPYC).", "single point in r²SCAN+rVV10, in our DFT code, 2 runs (36 to 42 atoms): 120 to 124 s each on 8 vCPUs (AMD EPYC)."]}